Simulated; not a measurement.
{"series": "Core levels of the products of the adsorption of MoOCl4 on bare silicides and aluminides", "what_changes": "the compound", "about": "These values are gathered from the members' own records, and the series may have further members that aren't given here. A pair of members is compared in the methods that have both. The methods disagree on it if two put it in opposite orders, each by more than any stated margin, and it's otherwise too close to tell if one is within that margin. Signs are counted likewise. A percentage is null where the mean size is within the margin. Agreement between methods doesn't show that they're right.", "quantities": [{"quantity": "Mo 3d5/2 binding energy from the Fermi level, in eV", "methods_and_checks": ["Plane-wave PAW DFT in VASP 6.6.1, as the difference of total energies with and without a core hole, corrected on a surface for the hole's periodic images. Each functional takes the same structure, which r²SCAN+rVV10 in our DFT code relaxed, mostly from a learned potential's proposal. Each element's binding energies are tied to one measured line, so the functionals' agreement on their size shows little, and it's their changes between members that test them. The runs have a frozen core, and on our test molecules r²SCAN's 2p shifts of Al, Si, P and S were on average 6 to 7% larger than all-electron PySCF's, by up to 0.6 eV, and some metals' were off by as large a share or more. A small shift whose initial- and final-state parts nearly cancel can be off by a larger one. A member with unlike atoms of an element gives the sort that its note names. Unless the quantity names an element, that atom can be of another element from one member to the next, as the one that binds comes first. Outside metals each face has its own zero, its vacuum level, so a change of binding energy between faces includes that of their potentials, and spectra wouldn't show it as it stands. Members can differ in their site and coverage, and their own records have the known errors."], "members": [{"member": "bare C54-TiSi₂(001)", "note": "3d5/2 of Mo in Cl2MoO, bonded to O and 2 Cl, and to 2 Si and 2 Ti of the surface; its sort is unchecked against measurements", "r²SCAN": 227.66, "RPBE": 227.62, "PBEsol": 227.62}, {"member": "bare CoSi₂(111), ending in a Si–Co–Si trilayer", "note": "3d5/2 of Mo in Cl2MoO, bonded to O and 2 Cl, and to 3 Si and 2 Co of the surface; its sort is unchecked against measurements", "r²SCAN": 228.43, "RPBE": 228.35, "PBEsol": 228.33}, {"member": "bare NiSi(010), in the setting Pnma, whose b is the shortest axis", "note": "3d5/2 of Mo in Cl3MoO, bonded to O and 3 Cl, and to Si of the surface; its sort is unchecked against measurements", "r²SCAN": 228.57, "RPBE": 228.48, "PBEsol": 228.47}, {"member": "bare NiAl(110)", "note": "3d5/2 of Mo in Cl3MoO, bonded to O and 3 Cl, and to Ni and Al of the surface; its sort is unchecked against measurements", "r²SCAN": 228.97, "RPBE": 228.82, "PBEsol": 228.81}, {"member": "bare RuAl(110)", "note": "3d5/2 of Mo in Cl3MoO, bonded to O and 3 Cl, and to 2 Ru of the surface; its sort is unchecked against measurements", "r²SCAN": 229.25, "RPBE": 229.12, "PBEsol": 229.1}], "agreement": {"margin": 0.1, "all methods": {"on_each_member's_sign": {"agree": 5, "disagree": 0}, "on_each_pair's_order": {"agree": 10, "disagree": 0}}, "RPBE against r²SCAN": {"on_each_member's_sign": {"agree": 5, "disagree": 0}, "on_each_pair's_order": {"agree": 10, "disagree": 0}, "mean_difference": -0.098, "mean_absolute_difference_as_percent_of_the_mean_size": 0.0, "mean_absolute_difference_in_changes_between_members_as_percent_of_their_mean_size": 7.3}, "PBEsol against r²SCAN": {"on_each_member's_sign": {"agree": 5, "disagree": 0}, "on_each_pair's_order": {"agree": 10, "disagree": 0}, "mean_difference": -0.11, "mean_absolute_difference_as_percent_of_the_mean_size": 0.0, "mean_absolute_difference_in_changes_between_members_as_percent_of_their_mean_size": 7.8}}}, {"quantity": "shift from free MoOCl4's Mo bonded to O and 4 Cl, in eV", "methods_and_checks": ["Plane-wave PAW DFT in VASP 6.6.1, as the difference of total energies with and without a core hole, corrected on a surface for the hole's periodic images. Each functional takes the same structure, which r²SCAN+rVV10 in our DFT code relaxed, mostly from a learned potential's proposal. Each element's binding energies are tied to one measured line, so the functionals' agreement on their size shows little, and it's their changes between members that test them. The runs have a frozen core, and on our test molecules r²SCAN's 2p shifts of Al, Si, P and S were on average 6 to 7% larger than all-electron PySCF's, by up to 0.6 eV, and some metals' were off by as large a share or more. A small shift whose initial- and final-state parts nearly cancel can be off by a larger one. A member with unlike atoms of an element gives the sort that its note names. Unless the quantity names an element, that atom can be of another element from one member to the next, as the one that binds comes first. Outside metals each face has its own zero, its vacuum level, so a change of binding energy between faces includes that of their potentials, and spectra wouldn't show it as it stands. Members can differ in their site and coverage, and their own records have the known errors."], "members": [{"member": "bare C54-TiSi₂(001)", "note": "3d5/2 of Mo in Cl2MoO, bonded to O and 2 Cl, and to 2 Si and 2 Ti of the surface; counted from free MoOCl4's Mo bonded to O and 4 Cl; its sort is unchecked against measurements", "r²SCAN": -8.65, "RPBE": -8.27, "PBEsol": -8.07}, {"member": "bare CoSi₂(111), ending in a Si–Co–Si trilayer", "note": "3d5/2 of Mo in Cl2MoO, bonded to O and 2 Cl, and to 3 Si and 2 Co of the surface; counted from free MoOCl4's Mo bonded to O and 4 Cl; its sort is unchecked against measurements", "r²SCAN": -6.36, "RPBE": -6.15, "PBEsol": -6.0}, {"member": "bare NiSi(010), in the setting Pnma, whose b is the shortest axis", "note": "3d5/2 of Mo in Cl3MoO, bonded to O and 3 Cl, and to Si of the surface; counted from free MoOCl4's Mo bonded to O and 4 Cl; its sort is unchecked against measurements", "r²SCAN": -6.79, "RPBE": -6.54, "PBEsol": -6.34}, {"member": "bare NiAl(110)", "note": "3d5/2 of Mo in Cl3MoO, bonded to O and 3 Cl, and to Ni and Al of the surface; counted from free MoOCl4's Mo bonded to O and 4 Cl; its sort is unchecked against measurements", "r²SCAN": -6.28, "RPBE": -6.12, "PBEsol": -5.91}, {"member": "bare RuAl(110)", "note": "3d5/2 of Mo in Cl3MoO, bonded to O and 3 Cl, and to 2 Ru of the surface; counted from free MoOCl4's Mo bonded to O and 4 Cl; its sort is unchecked against measurements", "r²SCAN": -6.08, "RPBE": -5.85, "PBEsol": -5.63}], "agreement": {"margin": 0.1, "all methods": {"on_each_member's_sign": {"agree": 5, "disagree": 0}, "on_each_pair's_order": {"agree": 9, "disagree": 0, "too_close_to_tell": 1}}, "RPBE against r²SCAN": {"on_each_member's_sign": {"agree": 5, "disagree": 0}, "on_each_pair's_order": {"agree": 9, "disagree": 0, "too_close_to_tell": 1}, "mean_difference": 0.246, "mean_absolute_difference_as_percent_of_the_mean_size": 3.6, "mean_absolute_difference_in_changes_between_members_as_percent_of_their_mean_size": 8.5}, "PBEsol against r²SCAN": {"on_each_member's_sign": {"agree": 5, "disagree": 0}, "on_each_pair's_order": {"agree": 9, "disagree": 0, "too_close_to_tell": 1}, "mean_difference": 0.442, "mean_absolute_difference_as_percent_of_the_mean_size": 6.5, "mean_absolute_difference_in_changes_between_members_as_percent_of_their_mean_size": 9.2}}}, {"quantity": "Cl 2p3/2 binding energy from the Fermi level, in eV", "methods_and_checks": ["Plane-wave PAW DFT in VASP 6.6.1, as the difference of total energies with and without a core hole, corrected on a surface for the hole's periodic images. Each functional takes the same structure, which r²SCAN+rVV10 in our DFT code relaxed, mostly from a learned potential's proposal. Each element's binding energies are tied to one measured line, so the functionals' agreement on their size shows little, and it's their changes between members that test them. The runs have a frozen core, and on our test molecules r²SCAN's 2p shifts of Al, Si, P and S were on average 6 to 7% larger than all-electron PySCF's, by up to 0.6 eV, and some metals' were off by as large a share or more. A small shift whose initial- and final-state parts nearly cancel can be off by a larger one. A member with unlike atoms of an element gives the sort that its note names. Unless the quantity names an element, that atom can be of another element from one member to the next, as the one that binds comes first. Outside metals each face has its own zero, its vacuum level, so a change of binding energy between faces includes that of their potentials, and spectra wouldn't show it as it stands. Members can differ in their site and coverage, and their own records have the known errors."], "members": [{"member": "bare C54-TiSi₂(001)", "note": "2p3/2 of Cl, bonded to Ti of the surface; its sort is unchecked against measurements", "r²SCAN": 197.92, "RPBE": 197.95, "PBEsol": 198.0}, {"member": "bare CoSi₂(111), ending in a Si–Co–Si trilayer", "note": "2p3/2 of Cl, bonded to Si and Co of the surface; its sort is unchecked against measurements", "r²SCAN": 198.85, "RPBE": 198.86, "PBEsol": 198.91}, {"member": "bare NiSi(010), in the setting Pnma, whose b is the shortest axis", "note": "2p3/2 of Cl, bonded to Si of the surface; its sort is unchecked against measurements", "r²SCAN": 198.38, "RPBE": 198.41, "PBEsol": 198.44}, {"member": "bare NiAl(110)", "note": "2p3/2 of Cl, bonded to Al and 2 Ni of the surface; its sort is unchecked against measurements", "r²SCAN": 198.92, "RPBE": 198.95, "PBEsol": 199.0}, {"member": "bare RuAl(110)", "note": "2p3/2 of Cl, bonded to Al and 2 Ru of the surface; its sort is unchecked against measurements", "r²SCAN": 198.69, "RPBE": 198.75, "PBEsol": 198.82}], "agreement": {"margin": 0.1, "all methods": {"on_each_member's_sign": {"agree": 5, "disagree": 0}, "on_each_pair's_order": {"agree": 8, "disagree": 0, "too_close_to_tell": 2}}, "RPBE against r²SCAN": {"on_each_member's_sign": {"agree": 5, "disagree": 0}, "on_each_pair's_order": {"agree": 9, "disagree": 0, "too_close_to_tell": 1}, "mean_difference": 0.032, "mean_absolute_difference_as_percent_of_the_mean_size": 0.0, "mean_absolute_difference_in_changes_between_members_as_percent_of_their_mean_size": 4.0}, "PBEsol against r²SCAN": {"on_each_member's_sign": {"agree": 5, "disagree": 0}, "on_each_pair's_order": {"agree": 8, "disagree": 0, "too_close_to_tell": 2}, "mean_difference": 0.082, "mean_absolute_difference_as_percent_of_the_mean_size": 0.0, "mean_absolute_difference_in_changes_between_members_as_percent_of_their_mean_size": 6.5}}}, {"quantity": "shift from free MoOCl4's Cl bonded to Mo, in eV", "methods_and_checks": ["Plane-wave PAW DFT in VASP 6.6.1, as the difference of total energies with and without a core hole, corrected on a surface for the hole's periodic images. Each functional takes the same structure, which r²SCAN+rVV10 in our DFT code relaxed, mostly from a learned potential's proposal. Each element's binding energies are tied to one measured line, so the functionals' agreement on their size shows little, and it's their changes between members that test them. The runs have a frozen core, and on our test molecules r²SCAN's 2p shifts of Al, Si, P and S were on average 6 to 7% larger than all-electron PySCF's, by up to 0.6 eV, and some metals' were off by as large a share or more. A small shift whose initial- and final-state parts nearly cancel can be off by a larger one. A member with unlike atoms of an element gives the sort that its note names. Unless the quantity names an element, that atom can be of another element from one member to the next, as the one that binds comes first. Outside metals each face has its own zero, its vacuum level, so a change of binding energy between faces includes that of their potentials, and spectra wouldn't show it as it stands. Members can differ in their site and coverage, and their own records have the known errors."], "members": [{"member": "bare C54-TiSi₂(001)", "note": "2p3/2 of Cl, bonded to Ti of the surface; counted from free MoOCl4's Cl bonded to Mo; its sort is unchecked against measurements", "r²SCAN": -4.11, "RPBE": -4.08, "PBEsol": -3.97}, {"member": "bare CoSi₂(111), ending in a Si–Co–Si trilayer", "note": "2p3/2 of Cl, bonded to Si and Co of the surface; counted from free MoOCl4's Cl bonded to Mo; its sort is unchecked against measurements", "r²SCAN": -1.65, "RPBE": -1.77, "PBEsol": -1.7}, {"member": "bare NiSi(010), in the setting Pnma, whose b is the shortest axis", "note": "2p3/2 of Cl, bonded to Si of the surface; counted from free MoOCl4's Cl bonded to Mo; its sort is unchecked against measurements", "r²SCAN": -2.69, "RPBE": -2.73, "PBEsol": -2.64}, {"member": "bare NiAl(110)", "note": "2p3/2 of Cl, bonded to Al and 2 Ni of the surface; counted from free MoOCl4's Cl bonded to Mo; its sort is unchecked against measurements", "r²SCAN": -2.05, "RPBE": -2.12, "PBEsol": -2.0}, {"member": "bare RuAl(110)", "note": "2p3/2 of Cl, bonded to Al and 2 Ru of the surface; counted from free MoOCl4's Cl bonded to Mo; its sort is unchecked against measurements", "r²SCAN": -2.36, "RPBE": -2.36, "PBEsol": -2.2}], "agreement": {"margin": 0.1, "all methods": {"on_each_member's_sign": {"agree": 5, "disagree": 0}, "on_each_pair's_order": {"agree": 10, "disagree": 0}}, "RPBE against r²SCAN": {"on_each_member's_sign": {"agree": 5, "disagree": 0}, "on_each_pair's_order": {"agree": 10, "disagree": 0}, "mean_difference": -0.04, "mean_absolute_difference_as_percent_of_the_mean_size": 2.0, "mean_absolute_difference_in_changes_between_members_as_percent_of_their_mean_size": 6.7}, "PBEsol against r²SCAN": {"on_each_member's_sign": {"agree": 5, "disagree": 0}, "on_each_pair's_order": {"agree": 10, "disagree": 0}, "mean_difference": 0.07, "mean_absolute_difference_as_percent_of_the_mean_size": 3.5, "mean_absolute_difference_in_changes_between_members_as_percent_of_their_mean_size": 9.2}}}, {"quantity": "O 1s binding energy from the Fermi level, in eV", "methods_and_checks": ["Plane-wave PAW DFT in VASP 6.6.1, as the difference of total energies with and without a core hole, corrected on a surface for the hole's periodic images. Each functional takes the same structure, which r²SCAN+rVV10 in our DFT code relaxed, mostly from a learned potential's proposal. Each element's binding energies are tied to one measured line, so the functionals' agreement on their size shows little, and it's their changes between members that test them. The runs have a frozen core, and on our test molecules r²SCAN's 2p shifts of Al, Si, P and S were on average 6 to 7% larger than all-electron PySCF's, by up to 0.6 eV, and some metals' were off by as large a share or more. A small shift whose initial- and final-state parts nearly cancel can be off by a larger one. A member with unlike atoms of an element gives the sort that its note names. Unless the quantity names an element, that atom can be of another element from one member to the next, as the one that binds comes first. Outside metals each face has its own zero, its vacuum level, so a change of binding energy between faces includes that of their potentials, and spectra wouldn't show it as it stands. Members can differ in their site and coverage, and their own records have the known errors."], "members": [{"member": "bare C54-TiSi₂(001)", "note": "1s of O in Cl2MoO, bonded to Mo, and to Si and Ti of the surface; its sort is unchecked against measurements", "r²SCAN": 530.19, "RPBE": 530.23, "PBEsol": 530.45}, {"member": "bare CoSi₂(111), ending in a Si–Co–Si trilayer", "note": "1s of O in Cl2MoO, bonded to Mo, and to Si and Co of the surface; its sort is unchecked against measurements", "r²SCAN": 530.5, "RPBE": 530.53, "PBEsol": 530.75}, {"member": "bare NiSi(010), in the setting Pnma, whose b is the shortest axis", "note": "1s of O in Cl3MoO, bonded to Mo, and to Si of the surface; its sort is unchecked against measurements", "r²SCAN": 530.4, "RPBE": 530.39, "PBEsol": 530.56}, {"member": "bare NiAl(110)", "note": "1s of O in Cl3MoO, bonded to Mo, and to Al of the surface; its sort is unchecked against measurements", "r²SCAN": 530.16, "RPBE": 530.14, "PBEsol": 530.32}, {"member": "bare RuAl(110)", "note": "1s of O in Cl3MoO, bonded to Mo, and to Al of the surface; its sort is unchecked against measurements", "r²SCAN": 529.97, "RPBE": 530.0, "PBEsol": 530.18}], "agreement": {"margin": 0.1, "all methods": {"on_each_member's_sign": {"agree": 5, "disagree": 0}, "on_each_pair's_order": {"agree": 8, "disagree": 0, "too_close_to_tell": 2}}, "RPBE against r²SCAN": {"on_each_member's_sign": {"agree": 5, "disagree": 0}, "on_each_pair's_order": {"agree": 8, "disagree": 0, "too_close_to_tell": 2}, "mean_difference": 0.014, "mean_absolute_difference_as_percent_of_the_mean_size": 0.0, "mean_absolute_difference_in_changes_between_members_as_percent_of_their_mean_size": 12.3}, "PBEsol against r²SCAN": {"on_each_member's_sign": {"agree": 5, "disagree": 0}, "on_each_pair's_order": {"agree": 8, "disagree": 0, "too_close_to_tell": 2}, "mean_difference": 0.208, "mean_absolute_difference_as_percent_of_the_mean_size": 0.0, "mean_absolute_difference_in_changes_between_members_as_percent_of_their_mean_size": 22.3}}}, {"quantity": "shift from free MoOCl4's O bonded to Mo, in eV", "methods_and_checks": ["Plane-wave PAW DFT in VASP 6.6.1, as the difference of total energies with and without a core hole, corrected on a surface for the hole's periodic images. Each functional takes the same structure, which r²SCAN+rVV10 in our DFT code relaxed, mostly from a learned potential's proposal. Each element's binding energies are tied to one measured line, so the functionals' agreement on their size shows little, and it's their changes between members that test them. The runs have a frozen core, and on our test molecules r²SCAN's 2p shifts of Al, Si, P and S were on average 6 to 7% larger than all-electron PySCF's, by up to 0.6 eV, and some metals' were off by as large a share or more. A small shift whose initial- and final-state parts nearly cancel can be off by a larger one. A member with unlike atoms of an element gives the sort that its note names. Unless the quantity names an element, that atom can be of another element from one member to the next, as the one that binds comes first. Outside metals each face has its own zero, its vacuum level, so a change of binding energy between faces includes that of their potentials, and spectra wouldn't show it as it stands. Members can differ in their site and coverage, and their own records have the known errors."], "members": [{"member": "bare C54-TiSi₂(001)", "note": "1s of O in Cl2MoO, bonded to Mo, and to Si and Ti of the surface; counted from free MoOCl4's O bonded to Mo; its sort is unchecked against measurements", "r²SCAN": -5.17, "RPBE": -5.03, "PBEsol": -4.82}, {"member": "bare CoSi₂(111), ending in a Si–Co–Si trilayer", "note": "1s of O in Cl2MoO, bonded to Mo, and to Si and Co of the surface; counted from free MoOCl4's O bonded to Mo; its sort is unchecked against measurements", "r²SCAN": -3.33, "RPBE": -3.33, "PBEsol": -3.16}, {"member": "bare NiSi(010), in the setting Pnma, whose b is the shortest axis", "note": "1s of O in Cl3MoO, bonded to Mo, and to Si of the surface; counted from free MoOCl4's O bonded to Mo; its sort is unchecked against measurements", "r²SCAN": -4.0, "RPBE": -3.99, "PBEsol": -3.82}, {"member": "bare NiAl(110)", "note": "1s of O in Cl3MoO, bonded to Mo, and to Al of the surface; counted from free MoOCl4's O bonded to Mo; its sort is unchecked against measurements", "r²SCAN": -4.14, "RPBE": -4.17, "PBEsol": -3.98}, {"member": "bare RuAl(110)", "note": "1s of O in Cl3MoO, bonded to Mo, and to Al of the surface; counted from free MoOCl4's O bonded to Mo; its sort is unchecked against measurements", "r²SCAN": -4.41, "RPBE": -4.34, "PBEsol": -4.14}], "agreement": {"margin": 0.1, "all methods": {"on_each_member's_sign": {"agree": 5, "disagree": 0}, "on_each_pair's_order": {"agree": 10, "disagree": 0}}, "RPBE against r²SCAN": {"on_each_member's_sign": {"agree": 5, "disagree": 0}, "on_each_pair's_order": {"agree": 10, "disagree": 0}, "mean_difference": 0.038, "mean_absolute_difference_as_percent_of_the_mean_size": 1.2, "mean_absolute_difference_in_changes_between_members_as_percent_of_their_mean_size": 10.0}, "PBEsol against r²SCAN": {"on_each_member's_sign": {"agree": 5, "disagree": 0}, "on_each_pair's_order": {"agree": 10, "disagree": 0}, "mean_difference": 0.226, "mean_absolute_difference_as_percent_of_the_mean_size": 5.4, "mean_absolute_difference_in_changes_between_members_as_percent_of_their_mean_size": 11.7}}}, {"quantity": "shift from the substrate's own line, of a surface atom that the species has changed, in eV", "methods_and_checks": ["Plane-wave PAW DFT in VASP 6.6.1, as the difference of total energies with and without a core hole, corrected on a surface for the hole's periodic images. Each functional takes the same structure, which r²SCAN+rVV10 in our DFT code relaxed, mostly from a learned potential's proposal. Each element's binding energies are tied to one measured line, so the functionals' agreement on their size shows little, and it's their changes between members that test them. The runs have a frozen core, and on our test molecules r²SCAN's 2p shifts of Al, Si, P and S were on average 6 to 7% larger than all-electron PySCF's, by up to 0.6 eV, and some metals' were off by as large a share or more. A small shift whose initial- and final-state parts nearly cancel can be off by a larger one. A member with unlike atoms of an element gives the sort that its note names. Unless the quantity names an element, that atom can be of another element from one member to the next, as the one that binds comes first. Outside metals each face has its own zero, its vacuum level, so a change of binding energy between faces includes that of their potentials, and spectra wouldn't show it as it stands. Members can differ in their site and coverage, and their own records have the known errors."], "members": [{"member": "bare C54-TiSi₂(001)", "note": "2p3/2 of surface Ti bonded to 6 Si, and to O, Cl and Mo of the species; its sort is unchecked against measurements", "r²SCAN": 0.77, "RPBE": 0.71, "PBEsol": 0.72}, {"member": "bare CoSi₂(111), ending in a Si–Co–Si trilayer", "note": "2p3/2 of surface Co bonded to 7 Si, and to Cl and Mo of the species; its sort is unchecked against measurements", "r²SCAN": -0.09, "RPBE": -0.12, "PBEsol": -0.09}, {"member": "bare NiSi(010), in the setting Pnma, whose b is the shortest axis", "note": "2p3/2 of surface Ni bonded to 4 Si, and to Cl of the species; its sort is unchecked against measurements", "r²SCAN": -0.91, "RPBE": -0.88, "PBEsol": -0.86}, {"member": "bare NiAl(110)", "note": "2p3/2 of surface Al bonded to 6 Ni and 2 Al, and to O of the species; its sort is unchecked against measurements", "r²SCAN": 0.52, "RPBE": 0.49, "PBEsol": 0.49}, {"member": "bare RuAl(110)", "note": "3d5/2 of surface Ru bonded to 6 Al and 4 Ru, and to Mo of the species; its sort is unchecked against measurements", "r²SCAN": 0.61, "RPBE": 0.58, "PBEsol": 0.57}], "agreement": {"margin": 0.1, "all methods": {"on_each_member's_sign": {"agree": 4, "disagree": 0, "too_close_to_tell": 1}, "on_each_pair's_order": {"agree": 9, "disagree": 0, "too_close_to_tell": 1}}, "RPBE against r²SCAN": {"on_each_member's_sign": {"agree": 4, "disagree": 0, "too_close_to_tell": 1}, "on_each_pair's_order": {"agree": 9, "disagree": 0, "too_close_to_tell": 1}, "mean_difference": -0.024, "mean_absolute_difference_as_percent_of_the_mean_size": 6.2, "mean_absolute_difference_in_changes_between_members_as_percent_of_their_mean_size": 4.4}, "PBEsol against r²SCAN": {"on_each_member's_sign": {"agree": 4, "disagree": 0, "too_close_to_tell": 1}, "on_each_pair's_order": {"agree": 9, "disagree": 0, "too_close_to_tell": 1}, "mean_difference": -0.014, "mean_absolute_difference_as_percent_of_the_mean_size": 5.9, "mean_absolute_difference_in_changes_between_members_as_percent_of_their_mean_size": 5.9}}}]}